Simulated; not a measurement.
{"formula": "Sr2CuO4", "space_group": "I4/mmm", "property": "plasma frequency and Fermi velocity", "method": {"name": "r²SCAN", "program": "The DFT code and BoltzTraP2 26.3.1", "known_error": "In our tests on 28 metals, its plasma frequencies missed the measured ones by 13% in the median and were mostly too high, most of all in the magnets Fe and FeSn, at 1.7 and 2.6 times the measured."}, "notes": ["BoltzTraP2 interpolated the bands from 525 irreducible k-points. The sums over the Fermi surface are at 300 K, without spin–orbit coupling. The plasma frequency is Drude's, unscreened. All electrons are taken to have one mean free path λ, which isn't calculated. Correlations that make electrons heavier are left out."], "caution": "The crystal's structure or ground state is in some doubt; see the notes after the results.", "structure": {"cell": {"a": 3.847, "c": 12.261}, "sites": [["Sr", "4e", 0, 0, 0.3592], ["Cu", "2a", 0, 0, 0], ["O", "4c", 0, 0.5, 0], ["O", "4e", 0, 0, 0.156]], "relaxed_in": "r²SCAN", "starting_structure": "a calculated one from the Materials Project"}, "values": {"plasma_frequency_eV": 3.35, "rms_fermi_velocity_1e5_m_per_s": 5.94, "resistivity_times_mean_free_path_1e-16_ohm_m2": 27.0, "lowest_plasma_frequency_eV": 0.62, "highest_plasma_frequency_eV": 4.08, "resistivity_times_mean_free_path_along_best_axis_1e-16_ohm_m2": 18.4, "resistivity_times_mean_free_path_along_worst_axis_1e-16_ohm_m2": 477}, "ground_state": {"method": "r²SCAN", "program": "dft", "energy_above_hull_meV_per_atom": 33, "magnetic_order": "none"}, "notes_on_the_results": {"notes": ["The plasma frequency is 4.08 eV in the ab plane and 0.62 along c, with a root mean square of 3.35.", "The resistivity times λ is 18.4 × 10⁻¹⁶ Ω m² in the ab plane and 477 along c, with a harmonic mean of 27.0.", "The remaining notes are on the crystal's structure and ground state.", "By the formula's charges, there are holes on its Cu or its anions, which r²SCAN may spread too far. So the real crystal may have moments or a gap, as most other salts with such holes do in our calculations."]}, "run_times": {"this_property": ["r²SCAN single point with band energies, 4 runs (7 atoms, 512 k-points): from 12 s (bands at 87 k-points) to 19 s (bands at 320 k-points) on 4 vCPUs (AMD EPYC), summing to 62 s.", "r²SCAN single point with band energies (7 atoms, 512 k-points, bands at 525 k-points): 10 s on 16 vCPUs (AMD EPYC).", "BoltzTraP2, band interpolation and Boltzmann transport, 3 runs (7 atoms, 5 bands): from 5 s (210 irreducible k-points) to 8 s (525 irreducible k-points) on 4 vCPUs (AMD EPYC), summing to 19 s.", "Together these used 8.1 vCPU-minutes."]}}